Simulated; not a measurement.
{"formula": "BaMnSnF6", "space_group": "P3", "property": "Mössbauer parameters", "of": {"nucleus": "119Sn"}, "method": {"name": "r²SCAN", "program": "dft", "known_error": "In our tests its isomer shifts missed 27 measured ones by 0.12 mm/s on average, and its splittings were typically a quarter off, and too large for tin(II)."}, "notes": ["Those differ slightly, which adds to the error of any difference between the runs, and can by itself fail a check.", "The parameters are for atoms at rest. Velocities are for the γ ray of 23.87 keV. They are calculated without the U, on the structure and in the magnetic order that r²SCAN+U gave. The splitting has the sign of eQVzz, for the excited level's tabulated quadrupole moment Q of −132 mb (Stone, IAEA, INDC(NDS)-0833, 2021).", "The hyperfine field rests on the calculated magnetic order, leaves out its orbital and dipolar parts, and isn't given as a value. At Sb in Pd₂MnSb it was 15% too large (Phys. Rev. C 13, OSTI 7362589).", "The isomer shift is against CaSnO₃ or SnO₂, from the density at the nucleus by a straight line that is fitted to the measured shifts of 27 sites. How well it ranks similar crystals hasn't been tested.", "Spin–orbit coupling is left out, which can move the gradients at and beside Sn. In our tests it moved some heavy elements' by next to nothing, and Bi's in Bi₂Se₃ by over half.", "The gradients are those of the magnetic state, whose order, uneven filling of the orbitals or slight distortion can give a site a gradient or an asymmetry that the structure's symmetry forbids.", "The remaining notes are on the crystal's structure and ground state.", "In our tests on five chlorides and bromides, the gap in r²SCAN with a U was up to 1.5 eV too narrow. We have tested no fluoride, whose gap may be several eV too narrow.", "r²SCAN+U can choose the wrong magnetic order, or give one to a crystal that really has none."], "caution": "The crystal's structure or ground state is in some doubt; see the notes after the results.", "structure": {"cell": {"a": 6.056, "c": 4.402}, "sites": [["Ba", "1a", 0, 0, 0], ["Mn", "1b", "1/3", "2/3", 0.3502], ["Sn", "1c", "2/3", "1/3", 0.4294], ["F", "3d", 0.0827, 0.7726, 0.5275], ["F", "3d", 0.4547, 0.0252, 0.0979]], "relaxed_in": "r²SCAN+U (U = 1.7 eV on Mn)", "starting_structure": "a calculated one from the Alexandria database"}, "values": {"sites": {"Sn": {"isomer_shift_mm_per_s": 3.95, "quadrupole_splitting_mm_per_s": 1.21, "Vzz_1e21_V_per_m2": -14.7, "asymmetry": 0, "Vzz_axis": "along c", "contact_hyperfine_field_T": null}}}, "ground_state": {"method": "r²SCAN+U", "program": "dft", "energy_above_hull_meV_per_atom": 53, "magnetic_order": "antiferromagnetic", "kind_of_order_is_decided_in_this_method": false}, "notes_on_the_results": {"notes": ["At Sn the calculation gives a contact hyperfine field of size 1.2 T.", "By Löwdin's projections, Sn's valence shell holds 1.77 s and 1.05 p electrons, of which the p orbital along the axis of Vzz holds 0.43 electrons, and the two across it 0.31 each on average. These counts move charge from anions to cations, so they compare only between sites with like neighbours, and to about 0.03 electron. In our tests an imbalance of under 0.2 electron followed the gradient poorly. In a few test crystals an s electron was worth about +3.6 mm/s of shift, and a p electron −0.4.", "The remaining notes are on the crystal's structure and ground state.", "The magnetic order is undecided, since the lowest states are too close to rank with confidence.", "The gap depends on the order: in r²SCAN+U and on the same k-points, another state, with a net moment of 5.0 μB per formula unit, has a gap that is 0.05 eV narrower."]}, "run_times": {"this_property": ["r²SCAN single point, 2 runs (18 atoms, spin-polarised): 15 s (36 k-points) and 36 s (150 k-points) on 16 vCPUs (AMD EPYC).", "r²SCAN single point with electric field gradients (18 atoms, 150 k-points, spin-polarised): 2.5 min on 16 vCPUs (Intel Xeon).", "r²SCAN single point (18 atoms, 150 k-points, spin-polarised): 2.0 min on 16 vCPUs (AMD EPYC).", "Together these used 85 vCPU-minutes."]}}